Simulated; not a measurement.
{"stack_from_the_bottom_up": "Ru(0001) | 4 atomic planes of W2N(001) | Ru(0001)", "subject": "The electrical resistance and the adhesion of a thin crystalline layer between two conductors, as at the floor of a via in a chip's wiring.", "series": ["Conductors on both sides of 4 atomic planes of W2N(001) (what changes is the conductor, and with it the match of the lattices)", "Liners between two crystals of Ru(0001) (what changes is the liner, which is one sheet, a film of about 1 nm, or a few such films)"], "method": {"structure": "Plane-wave PAW r²SCAN in our DFT code, at 0 K, with a smooth cutoff centred on 510 eV and no spin–orbit coupling. The slab has 210 atoms and 94 Å², with vacuum beyond it and a dipole correction. Its crystals share one plane lattice, at which each bulk was relaxed along the normal. Each lead's outer planes keep that bulk's spacing, and the upper ones move as one block. The rest was relaxed with 10 k-points in the plane and 0.2 eV of Gaussian smearing, without spin.", "search": "The learned potentials PET-MAD-XS and PET-MAD proposed forms, in 900 relaxations and short anneals. Those varied each crystal's translation and twin, and the number of each lead's atoms at its face (by whole formula units), which come from or go to its bulk. The first, independent searches ended 0.00 and 0.03 J/m² over PET-MAD's lowest, and others went on from their forms, so a lower one may well exist. r²SCAN relaxed 7 forms, and the lowest that kept both leads' crystals whole is given. The faces, their terminations and orientation, and the repeat were chosen, and not searched. The interfaces were kept sharp, so mixing and reaction weren't tried.", "resistance": "Landauer transmission at zero bias between two semi-infinite perfect crystals, from plane-wave PAW DFT in our DFT code, in r²SCAN, PBEsol and LAK (the meta-GGA of Lebeda, Aschebrock and Kümmel), all on one structure. The junction's potential comes from a slab of 375 atoms, with about 15 Å or more of each crystal, k-points that span 38 Å or more, a Gaussian smearing of 0.1 eV and no search for lower electronic states. Each crystal's potential comes from a bulk run of its own. The plane waves fade out smoothly around 510 eV in r²SCAN, 480 eV in PBEsol and 570 eV in LAK. The conductance per area, G, is averaged over the electrons' energies at 300 K, with the atoms at rest, and is summed over 52 inequivalent k-points in r²SCAN, on a fixed mesh of 10×10. With G₁ and G₂ the perfect crystals' ballistic conductances, the specific resistance is 1/G − (1/G₁ + 1/G₂)/2, a formula that takes the arriving electrons' directions to be randomised. 1 fΩ m² is 10⁻¹⁵ Ω m².", "adhesion": "The work of adhesion parts two materials. A bare lead is left with a perfect, pure face, for which any atoms come from or go to its bulk, and a film stays on its other side. Each half keeps the stack's plane lattice, and was shaken and relaxed by r²SCAN, with no search for reconstructions. The energies are single points with 20 k-points and 0.15 eV of smearing, extrapolated to none, each with a search for lower electronic states, which tries other magnetic orders in r²SCAN only. PBEsol and RPBE use r²SCAN's structures, scaled evenly to their own mean volume of the two leads."}, "checks_and_errors": {"resistance": "This method missed its lab check. On sharp joins of 27 pairs of elemental metals, the main method differed from the resistances measured in cold, mostly sputtered multilayers by a factor of 1.8 on average, with 16 too high, and several off by over threefold. A magnet counted by a quarter of the sum of its two spins' resistances. Without the 4 pairs that mix most in those samples the mean factor was 1.6. Where two pairs' measurements differ by over 75%, it ordered them rightly 83% of the time. Through a layer of h-BN it was many orders of magnitude under the one measurement, whose transferred sheet may not have been in clean contact. We found no usable measurement for a conducting liner, a residue or a compound's join. As a second code, SIESTA with TBtrans repeated 88 of our smaller junctions in PBEsol, on the same structures and by the same formula. Of those, 53 had a liner or residue, and 81 were drawn at random. It gave no result on 2 more. It hadn't finished 2 more. Our DFT code's whole resistance differed from SIESTA's by a median 1.9%, and by at most 17%.", "adhesion": "Works of adhesion missed our lab check, on 12 similar pairs, nearly all with Cu. Clean cells at 0 K differed from the measurements, most of which were made hot, by 99% of their size on average (10 too high).", "our_tests_of_these_stacks": "In 12 stacks, longer leads with refined k-points moved the resistance by under 4%, but by 9% through graphene. In eight, denser k-points moved the work by under 1%. Relaxing 4 Å more of each lead moved the work by up to 3%, and the resistance by up to 4% in six joins and by 5, 9 and 21% through three crystalline films. In 11 such stacks drawn at random, a search of twice the effort from another seed found a form over 0.01 J/m² lower once, by 0.08 J/m². The match matters more: Mo(001) | TiN(001) | Mo(001) had about three times the resistance and twice the adhesion with Mo[100] along TiN[110], atom for atom, as with their cube axes aligned, at 8:9 cells.", "limits": "The film has no vacancies or grain boundaries, and its atoms are at rest, so it lacks a real film's own resistivity, and its resistance needn't rise with its thickness. A real liner is often amorphous, off its formula or oxidised. A small repeat has no widely spaced misfit dislocations, and fixes the crystals' orientation and strain."}, "layers_in_r²SCAN": {"lower Ru": {"crystal": "hcp", "surface_cells": 15, "principal_strains_in_the_plane_percent": [0.1, -1.2], "strain_along_the_normal_percent": 0.3}, "W2N": {"crystal": "fcc metal with ordered N in half of its octahedral holes", "surface_cells": 5, "principal_strains_in_the_plane_percent": [2.4, -0.2], "height_from_its_lowest_atom_to_its_highest_A": 6.37, "mean_and_largest_distance_of_an_atom_from_its_crystal's_site_A": [0.34, 3.45], "least_angle_between_its_closest_rows_of_metal_atoms_and_those_of_the_crystal_below_deg": 4}, "upper Ru": {"crystal": "hcp", "surface_cells": 15, "principal_strains_in_the_plane_percent": [0.1, -1.2], "strain_along_the_normal_percent": 0.3, "least_angle_between_its_closest_rows_of_metal_atoms_and_those_of_the_crystal_below_deg": 4}, "atoms_added_to_the_lower_and_the_upper_lead's_perfect_face": [0, 0]}, "resistance": {"by_method": {"r²SCAN": {"specific_resistance_fOhm_m2": 2.56, "conductance_per_fOhm_m2": 0.317, "perfect_crystal's_ballistic_conductance_per_fOhm_m2": 1.7, "percent_of_channels_reflected": 81.3, "change_in_the_resistance_on_every_other_k_point_percent": 0.2}, "PBEsol": {"specific_resistance_fOhm_m2": 2.45, "conductance_per_fOhm_m2": 0.3283, "perfect_crystal's_ballistic_conductance_per_fOhm_m2": 1.69, "percent_of_channels_reflected": 80.5, "change_in_the_resistance_on_every_other_k_point_percent": -0.1}, "LAK": {"specific_resistance_fOhm_m2": 2.68, "conductance_per_fOhm_m2": 0.3057, "perfect_crystal's_ballistic_conductance_per_fOhm_m2": 1.7, "percent_of_channels_reflected": 82.0, "change_in_the_resistance_on_every_other_k_point_percent": 0.6}}, "range_across_methods_as_percent_of_their_mean": 9.0, "what_it_adds_to_a_via_of_10_by_10_nm_in_r²SCAN_ohm": 25.6}, "adhesion": {"lower Ru | W2N": {"work_of_adhesion_J_m2": {"r²SCAN": 4.72, "PBEsol": 4.98, "RPBE": 3.96}, "work_functions_of_the_parted_faces_in_r²SCAN_eV": {"lower half": 4.98, "upper half": 4.19}}, "W2N | upper Ru": {"work_of_adhesion_J_m2": {"r²SCAN": 4.34, "PBEsol": 4.51, "RPBE": 3.56}, "work_functions_of_the_parted_faces_in_r²SCAN_eV": {"lower half": 3.85, "upper half": 4.98}}}, "other_low_forms": [{"r²SCAN_energy_over_the_given_form_J_m2": 0.021, "r²SCAN_specific_resistance_fOhm_m2": 2.51}], "with_copper_for_comparison": {"Cu(111) | 4 atomic planes of W2N(001) | Cu(111)": {"specific_resistance_fOhm_m2": {"r²SCAN": 2.09, "PBEsol": 2.03, "LAK": 2.14}, "work_of_adhesion_J_m2": {"r²SCAN": 2.72, "PBEsol": 2.92, "RPBE": 2.08}}}, "bonds_and_charges_in_r²SCAN": {"lower Ru | W2N": {"spacing_of_the_two_first_layers_A": 2.34, "their_ranges_of_heights_A": [0.3, 0.77], "pairs_of_the_two_materials": {"Ru-N": {"shortest_A": 2.16, "within_2.59_A": {"per_nm2": 1.1, "mean_A": 2.16}}, "Ru-W": {"shortest_A": 2.36, "within_3.48_A": {"per_nm2": 36.2, "mean_A": 2.8}}}, "atoms_at_the_interface": {"lower Ru": {"Ru": {"atoms": 15, "mean_bader_charge_e": -0.17}}, "W2N": {"W": {"atoms": 10, "mean_bader_charge_e": 0.91}, "N": {"atoms": 5, "mean_bader_charge_e": -1.48}}}}, "W2N | upper Ru": {"spacing_of_the_two_first_layers_A": 2.32, "their_ranges_of_heights_A": [0.56, 0.29], "pairs_of_the_two_materials": {"N-Ru": {"shortest_A": 2.27, "within_2.59_A": {"per_nm2": 2.1, "mean_A": 2.27}}, "W-Ru": {"shortest_A": 2.42, "within_3.48_A": {"per_nm2": 37.2, "mean_A": 2.86}}}, "atoms_at_the_interface": {"W2N": {"W": {"atoms": 10, "mean_bader_charge_e": 0.98}, "N": {"atoms": 5, "mean_bader_charge_e": -1.55}}, "upper Ru": {"Ru": {"atoms": 15, "mean_bader_charge_e": -0.15}}}}, "the leads' deeper relaxed planes": {"lower Ru": {"Ru": {"atoms": 30, "mean_bader_charge_e": 0.0}}, "upper Ru": {"Ru": {"atoms": 30, "mean_bader_charge_e": 0.01}}}, "net_bader_charge_e_per_nm2": {"lower Ru": -2.6, "W2N": 4.8, "upper Ru": -2.2}}, "notes": ["The W2N is partly rebuilt, with its atoms 0.3 Å from its crystal's sites on average, and up to 3.5 Å.", "r²SCAN found moments of up to 0.4 μB in the upper half of cut 1, counting the slab's far faces. The other methods' single points lost them, so those moments may be an artefact of r²SCAN."], "structure": {"about": "The relaxed slab. Its first 30 atoms and its next 30 are perfect crystal, which the lower and the upper lead continue.", "cell_A": [[9.6967, 0.0, 0.0], [0.25, 9.6919, 0.0], [0.0, 0.0, 41.0]], "atoms_A": [["Ru", -0.002, -0.002, 8.637], ["Ru", 0.711, 2.583, 8.637], ["Ru", 1.424, 5.167, 8.637], ["Ru", 2.138, 7.752, 8.637], ["Ru", 2.601, 0.644, 8.637], ["Ru", 3.314, 3.229, 8.637], ["Ru", 4.027, 5.813, 8.637], ["Ru", 4.74, 8.398, 8.637], ["Ru", 5.203, 1.291, 8.637], ["Ru", 5.916, 3.875, 8.637], ["Ru", 6.629, 6.46, 8.637], ["Ru", 7.343, 9.044, 8.637], ["Ru", 7.806, 1.937, 8.637], ["Ru", 8.519, 4.521, 8.637], ["Ru", 9.232, 7.106, 8.637], ["Ru", 0.644, 8.186, 6.5], ["Ru", 1.107, 1.079, 6.5], ["Ru", 1.82, 3.663, 6.5], ["Ru", 2.533, 6.248, 6.5], ["Ru", 3.246, 8.832, 6.5], ["Ru", 3.709, 1.725, 6.5], ["Ru", 4.423, 4.309, 6.5], ["Ru", 5.136, 6.894, 6.5], ["Ru", 5.849, 9.478, 6.5], ["Ru", 6.312, 2.371, 6.5], ["Ru", 7.025, 4.955, 6.5], ["Ru", 7.738, 7.54, 6.5], ["Ru", 8.201, 0.432, 6.5], ["Ru", 8.914, 3.017, 6.5], ["Ru", 9.627, 5.601, 6.5], ["Ru", 6.248, 8.799, 32.068], ["Ru", 6.711, 1.691, 32.068], ["Ru", 7.424, 4.276, 32.068], ["Ru", 8.137, 6.86, 32.068], ["Ru", 8.85, 9.445, 32.068], ["Ru", 9.313, 2.337, 32.068], ["Ru", 0.33, 4.922, 32.068], ["Ru", 1.043, 7.506, 32.068], ["Ru", 1.506, 0.399, 32.068], ["Ru", 2.219, 2.983, 32.068], ["Ru", 2.932, 5.568, 32.068], ["Ru", 3.645, 8.152, 32.068], ["Ru", 4.109, 1.045, 32.068], ["Ru", 4.822, 3.63, 32.068], ["Ru", 5.535, 6.214, 32.068], ["Ru", 5.602, 0.611, 34.205], ["Ru", 6.315, 3.195, 34.205], ["Ru", 7.029, 5.78, 34.205], ["Ru", 7.742, 8.364, 34.205], ["Ru", 8.205, 1.257, 34.205], ["Ru", 8.918, 3.842, 34.205], ["Ru", 9.631, 6.426, 34.205], ["Ru", 0.647, 9.011, 34.205], ["Ru", 1.11, 1.903, 34.205], ["Ru", 1.824, 4.488, 34.205], ["Ru", 2.537, 7.072, 34.205], ["Ru", 3.25, 9.657, 34.205], ["Ru", 3.713, 2.549, 34.205], ["Ru", 4.426, 5.134, 34.205], ["Ru", 5.139, 7.718, 34.205], ["Ru", 0.616, 8.169, 15.163], ["Ru", 1.121, 1.061, 15.012], ["Ru", 1.846, 3.591, 15.125], ["Ru", 2.524, 6.257, 15.028], ["Ru", 3.228, 8.843, 15.213], ["Ru", 3.779, 1.727, 14.915], ["Ru", 4.387, 4.361, 15.203], ["Ru", 5.137, 6.851, 15.051], ["Ru", 5.868, 9.485, 15.088], ["Ru", 6.347, 2.298, 14.927], ["Ru", 7.014, 5.019, 15.155], ["Ru", 7.745, 7.537, 14.989], ["Ru", 8.219, 0.451, 15.119], ["Ru", 8.92, 2.931, 14.977], ["Ru", 9.591, 5.536, 14.997], ["Ru", 0.249, 9.679, 12.907], ["Ru", 0.714, 2.589, 12.913], ["Ru", 1.437, 5.166, 12.92], ["Ru", 2.11, 7.777, 12.937], ["Ru", 2.607, 0.642, 12.894], ["Ru", 3.325, 3.248, 12.908], ["Ru", 4.031, 5.816, 12.937], ["Ru", 4.726, 8.411, 12.928], ["Ru", 5.208, 1.275, 12.829], ["Ru", 5.923, 3.874, 12.897], ["Ru", 6.625, 6.443, 12.94], ["Ru", 7.329, 9.057, 12.883], ["Ru", 7.815, 1.918, 12.822], ["Ru", 8.507, 4.516, 12.919], ["Ru", 9.231, 7.123, 12.908], ["Ru", 0.646, 8.188, 10.769], ["Ru", 1.105, 1.078, 10.774], ["Ru", 1.824, 3.667, 10.782], ["Ru", 2.531, 6.254, 10.778], ["Ru", 3.245, 8.828, 10.784], ["Ru", 3.699, 1.733, 10.75], ["Ru", 4.425, 4.315, 10.793], ["Ru", 5.131, 6.898, 10.776], ["Ru", 5.845, 9.462, 10.763], ["Ru", 6.311, 2.381, 10.755], ["Ru", 7.025, 4.958, 10.777], ["Ru", 7.733, 7.535, 10.77], ["Ru", 8.208, 0.416, 10.77], ["Ru", 8.922, 3.023, 10.761], ["Ru", 9.63, 5.6, 10.781], ["W", 2.846, 4.996, 17.234], ["W", 6.02, 3.07, 17.136], ["W", 0.116, 0.538, 17.346], ["W", 4.607, 8.386, 17.279], ["W", 8.511, 6.584, 17.209], ["N", 0.75, 5.738, 17.608], ["N", 4.419, 2.22, 17.902], ["N", 7.877, 3.115, 17.866], ["N", 1.858, 3.245, 17.254], ["N", 6.545, 7.485, 17.67], ["W", 1.669, 7.593, 17.412], ["W", 5.557, 5.69, 17.443], ["W", 9.573, 3.894, 17.17], ["W", 2.878, 1.136, 17.192], ["W", 7.369, 9.291, 17.339], ["W", 3.595, 6.624, 19.212], ["W", 7.46, 4.604, 19.188], ["W", 1.347, 2.522, 19.133], ["W", 5.189, 0.775, 19.088], ["W", 9.366, 8.444, 19.17], ["N", 0.344, 0.698, 19.492], ["N", 4.574, 8.54, 19.491], ["N", 8.379, 6.538, 19.394], ["N", 2.513, 4.599, 19.412], ["N", 6.257, 2.603, 19.674], ["W", 2.595, 9.455, 19.403], ["W", 6.472, 7.531, 19.702], ["W", 0.632, 5.543, 19.61], ["W", 4.372, 3.567, 19.534], ["W", 8.168, 1.767, 19.352], ["W", 1.604, 7.506, 21.078], ["W", 5.454, 5.561, 21.043], ["W", 9.288, 3.62, 21.142], ["W", 3.297, 1.691, 21.187], ["W", 7.486, 9.433, 21.414], ["N", 9.378, 8.509, 21.296], ["N", 3.524, 6.559, 21.342], ["N", 7.337, 4.554, 21.316], ["N", 1.433, 2.632, 21.255], ["N", 5.187, 0.708, 21.171], ["W", 0.448, 0.696, 21.643], ["W", 4.523, 8.501, 21.645], ["W", 8.382, 6.491, 21.543], ["W", 2.54, 4.67, 21.525], ["W", 6.352, 2.564, 21.688], ["W", 2.392, 9.264, 23.384], ["W", 6.45, 7.352, 23.304], ["W", 0.621, 5.583, 23.257], ["W", 4.504, 3.769, 23.323], ["W", 8.56, 1.839, 23.457], ["N", 9.291, 3.726, 23.281], ["N", 3.393, 1.884, 23.343], ["N", 6.866, 1.041, 22.946], ["N", 1.597, 7.448, 23.112], ["N", 5.473, 5.579, 23.068], ["W", 1.64, 2.836, 23.412], ["W", 4.968, 0.685, 23.473], ["W", 9.314, 8.309, 23.446], ["W", 3.561, 6.5, 23.508], ["W", 7.332, 4.571, 23.51], ["Ru", 5.655, 0.589, 25.792], ["Ru", 6.28, 3.197, 25.578], ["Ru", 7.009, 5.868, 25.678], ["Ru", 7.755, 8.326, 25.51], ["Ru", 8.184, 1.197, 25.781], ["Ru", 8.929, 3.85, 25.523], ["Ru", 9.648, 6.496, 25.656], ["Ru", 0.673, 9.005, 25.729], ["Ru", 1.072, 1.84, 25.664], ["Ru", 1.83, 4.539, 25.53], ["Ru", 2.559, 7.113, 25.743], ["Ru", 3.282, 9.646, 25.738], ["Ru", 3.681, 2.512, 25.506], ["Ru", 4.409, 5.167, 25.685], ["Ru", 5.14, 7.685, 25.577], ["Ru", 6.257, 8.777, 27.853], ["Ru", 6.721, 1.72, 27.842], ["Ru", 7.422, 4.268, 27.735], ["Ru", 8.139, 6.866, 27.8], ["Ru", 8.853, 9.427, 27.856], ["Ru", 9.32, 2.349, 27.778], ["Ru", 0.335, 4.91, 27.714], ["Ru", 1.019, 7.498, 27.832], ["Ru", 1.531, 0.411, 27.85], ["Ru", 2.215, 2.99, 27.726], ["Ru", 2.926, 5.552, 27.783], ["Ru", 3.65, 8.157, 27.836], ["Ru", 4.127, 1.054, 27.831], ["Ru", 4.819, 3.61, 27.749], ["Ru", 5.529, 6.226, 27.788], ["Ru", 5.611, 0.609, 29.941], ["Ru", 6.312, 3.208, 29.936], ["Ru", 7.03, 5.767, 29.928], ["Ru", 7.745, 8.356, 29.932], ["Ru", 8.214, 1.26, 29.944], ["Ru", 8.914, 3.849, 29.917], ["Ru", 9.63, 6.409, 29.937], ["Ru", 0.655, 9.011, 29.941], ["Ru", 1.115, 1.915, 29.931], ["Ru", 1.818, 4.481, 29.922], ["Ru", 2.534, 7.064, 29.932], ["Ru", 3.259, 9.657, 29.947], ["Ru", 3.708, 2.56, 29.922], ["Ru", 4.428, 5.124, 29.93], ["Ru", 5.139, 7.707, 29.938]]}, "run_times": ["r²SCAN relaxation of a bulk crystal, in our DFT code (2 atoms): 8 s on 8 vCPUs (AMD EPYC).", "r²SCAN relaxation of a bulk crystal, in our DFT code (6 atoms): 13 s on 16 vCPUs (AMD EPYC).", "r²SCAN relaxation of the bulk crystals on their common plane lattice, in our DFT code (6 atoms): 86 s on 16 vCPUs (AMD EPYC).", "search for the stack's forms with the learned potentials PET-MAD-XS and PET-MAD, 4 runs (210 atoms): 1,000 to 2,256 s each on 16 vCPUs (AMD EPYC, Intel Xeon).", "r²SCAN relaxation of the stack, in our DFT code, 7 runs (209 to 210 atoms): 78 to 128 s each on one H200.", "r²SCAN single point of a strained bulk crystal, in our DFT code (2 atoms): 45 s on 16 vCPUs (AMD EPYC).", "r²SCAN single point, in our DFT code, 4 runs (75 to 210 atoms): 45 to 139 s each on one H200.", "r²SCAN relaxation of one of the parted halves, in our DFT code (75 atoms): 154 s on 16 vCPUs (AMD EPYC).", "r²SCAN single point, in our DFT code, in which at least one calculation stopped for want of memory: 1,267 s on 16 vCPUs (Intel Xeon).", "r²SCAN single point, in our DFT code (75 atoms): 822 s on 32 vCPUs (AMD EPYC).", "PBEsol relaxation of a bulk crystal, in our DFT code (2 atoms): 10 s on 8 vCPUs (AMD EPYC).", "PBEsol single point, in our DFT code, in which at least one calculation stopped for want of memory: 199 s on 16 vCPUs (AMD EPYC).", "PBEsol single point, in our DFT code (75 atoms): 35 s on one H100.", "RPBE relaxation of a bulk crystal, in our DFT code (2 atoms): 10 s on 8 vCPUs (AMD EPYC).", "RPBE single point, in our DFT code, in which at least one calculation stopped for want of memory: 166 s on 16 vCPUs (AMD EPYC).", "RPBE single point, in our DFT code (75 atoms): 36 s on one H100.", "r²SCAN relaxation of one of the parted halves, in our DFT code (135 atoms): 45 s on one H100.", "r²SCAN single point, in our DFT code (135 atoms): 135 s on one H100.", "PBEsol single point, in our DFT code (135 atoms): 569 s on 32 vCPUs (AMD EPYC).", "RPBE single point, in our DFT code (135 atoms): 536 s on 32 vCPUs (AMD EPYC).", "PBEsol single point, in our DFT code, 3 runs (75 to 210 atoms): 24 to 77 s each on one H200.", "RPBE single point, in our DFT code, 3 runs (75 to 210 atoms): 33 to 77 s each on one H200.", "r²SCAN relaxation of one of the parted halves, in our DFT code, 2 runs (75 to 135 atoms): 11 to 31 s each on one H200.", "r²SCAN transmission in our DFT code, 2 runs (375 atoms): 234 to 254 s each on one H200.", "PBEsol transmission in our DFT code (375 atoms): 246 s on one H200.", "LAK transmission in our DFT code (375 atoms): 285 s on one H200."]}